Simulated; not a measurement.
{"formula": "SrY2O4", "space_group": "Fd-3m", "property": "point defect", "of": {"defect": "Zr on Y's site"}, "method": {"name": "HSE06 supercell at one k-point, with the atoms held where r²SCAN left them after a search in PBEsol, and corrected for its size", "program": "VASP 6.6.1, with our DFT code for the band gap and the permittivities, and pydefect 0.10.1 for the correction"}, "notes": ["Charges from +1 to −1 were calculated, in a supercell of 56 atoms whose images lie 9.8 Å apart. There, at one mean-value k-point, away from Γ, VASP relaxed nine defect structures with PBEsol, and then, with r²SCAN, the best at each charge that the defect held. A relaxation stops, often at its first step in the second functional, once it is predicted to gain under 4 meV more in the first or 8 meV in the second, and that gain is counted. One that runs out of steps may have up to 50 meV left. The size correction (after Kumagai and Oba) uses a static permittivity of 13.0.", "Only the nearest neighbours are listed, so longer bonds may be left out.", "The remaining notes are on the crystal's structure and ground state.", "The gap in r²SCAN is typically 20 to 30% too narrow, by our tests."], "caution": "Some of these results are doubtful; see the notes after them.", "structure": {"origin_choice": 2, "cell": {"a": 9.78}, "sites": [["Sr", "8a", 0.125, 0.125, 0.125], ["Y", "16d", 0.5, 0.5, 0.5], ["O", "32e", 0.2669, 0.2669, 0.2669]], "relaxed_in": "r²SCAN", "starting_structure": "a calculated one from the Open Quantum Materials Database"}, "values": {"host_band_gap_eV": 5.28, "stable_charges": [1, 0], "further_charges_may_be_stable": true, "transition_levels": [{"charges": "+1/0", "above_valence_band_eV": null, "below_conduction_band_eV": null}]}, "ground_state": {"method": "r²SCAN", "program": "our DFT code", "energy_above_hull_meV_per_atom": 26, "magnetic_order": "none"}, "notes_on_the_results": {"notes": ["VASP then ran HSE06 on two of the defect's structures and on the perfect cell, with the atoms held. Those are the states that were stable in r²SCAN or might become so, with any other spin that lay lowest in PBEsol but that neither of the two could hold, and the hybrid hasn't tested any other charge. The valence-band top is the perfect cell's highest level, moved by r²SCAN's step from its k-point to the true top, and the gap of 5.3 eV is HSE06's by our DFT code.", "As the Fermi level rises through the gap, the defect's charge goes from +1 to 0. (+1/0) isn't settled: at a charge of 0, the study in r²SCAN, with self-interaction taken out, traps its electron, and the hybrid binds it less than that study does, and by under 0.6 eV if at all, on a structure from that study. It isn't known whether the defect can turn negative.", "Counting from the valence-band top, the study from r²SCAN's energies, in the same gap, has (+1/0) at 4.73 eV. That study's energy at a charge of 0 isn't plain r²SCAN's, whose self-interaction tends to spread a carrier. The trapped electron's energy is taken from its orbital, as calculated in the same structure without that carrier.", "At a charge of +1, it has 6 O at 2.14 Å, where Y had 6 O at 2.29 Å.", "With self-interaction taken out, the study in r²SCAN traps an electron 0.54 eV from the conduction-band bottom, at a charge of 0. Methods can differ by half an eV or more on such a carrier, even on one structure.", "Where Zr has a partly filled d or f shell, its levels are less sure, since its structures and spins come from semilocal functionals, and a hybrid too can misplace such a shell. At a charge of −1 the extra electrons spread widely from each of the search's usual starting structures that settled in PBEsol, whose conduction band lies too low. So three distorted starting structures were relaxed again at a k-point where that band lies 0.78 eV higher. None gave a settled structure with those electrons localised in the gap. A DX centre isn't ruled out.", "These further numbers aren't settled. A state at a charge of 0 isn't counted, since a carrier is bound less than in r²SCAN with its self-interaction taken out. If it is counted, then by HSE06's own states, at +1 and 0, (+1/0) lies 0.12 eV inside the conduction band.", "No starting structure put a second electron into the first one's distortion, so a state with two may lie lower than any here, which would deepen its level or add one.", "HSE06 often makes so wide a gap too narrow, by a few tenths of an eV or, in the widest, by over 2 eV, so levels may lie further from one edge or both than is given, and one just inside the true gap may be missed.", "The remaining notes are on the crystal's structure and ground state.", "The crystal lies 26 meV per atom above another structure of this formula, a measured one (COD 2002282) in space group Pnma."], "on_the_method": {"known_error": "Twenty donors' levels were 0.13 eV from measured ones on average, but the eight deeper than 0.1 eV were 0.3 off and the worst 1.2."}}, "run_times": {"this_property": ["Our DFT code, r²SCAN single point (14 atoms, 4×4×4 k-mesh): 7 s on 4 vCPUs (AMD EPYC).", "Our DFT code, HSE06 single point with band energies (14 atoms, 3×3×3 k-mesh, bands at 1 k-point): 18 s on 16 vCPUs (AMD EPYC).", "Our DFT code, r²SCAN single point with band energies (14 atoms, 5×5×5 k-mesh, bands at 4 k-points): 9 s on 4 vCPUs (AMD EPYC).", "Our DFT code, r²SCAN DFPT Γ-point phonons, permittivity and Born charges with their ground state (14 atoms, 4×4×4 k-mesh, further k-points of its own for the field's response): 29 s on 16 vCPUs (AMD EPYC).", "pydefect, finite-size charge corrections, 13 runs: 2 to 3 s each on 4 vCPUs, summing to 27 s.", "Its runs, timed or not, include those on the perfect crystal, and the semilocal search for the defect's structures."]}}